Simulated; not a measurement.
{"step": "Ta(CH3)Cl2* → TaCl2* + CH3*", "face": "TaSi₂(10-12)", "about": "Part of a network of reactions for the thermal atomic layer deposition of TaSi2 on itself. The slab was cut from the crystal at rev-vdW-DF2's lattice (a = 4.800, c = 6.586 Å), and is 7.6 Å thick, with its lowest 52% of atoms held and Si outermost. In rev-vdW-DF2 it had the lowest surface energy of 24 endings of 6 low-index faces that aren't polar, each in its smallest cell, at chemical potentials midway between those of the film's equilibria with its two neighbouring solids. In rev-vdW-DF2's tests of this slab with Cl, CO and an adatom, a finer k-mesh than the energies' moved an energy of adsorption by up to 0.009 eV (0.6%), a wider cell (where the site was the same) by 0.01 eV (0.7%), and more held layers by 0.06 eV (3.8%), where the percentages are of those energies' mean size.", "method": "Plane-wave PAW DFT in our DFT code. rev-vdW-DF2 made the structures and vibrations, from starts that learned potentials proposed, and r²SCAN+rVV10, optB88-vdW and RPBE are single points on those structures. optB88-vdW is close kin to rev-vdW-DF2, so their agreement shows little, and RPBE has no dispersion, so it binds large fragments too weakly. A star marks what is adsorbed. Each fragment is alone in its cell on a clean face, where a film that grows is crowded and rough. Energies are electronic, with no zero-point energy unless they say so. The slab is Ta27Si60, with its lowest 45 atoms held, in a cell of 1.53 nm² by 25 Å, with a dipole correction. Its k-mesh is 2×2 shifted for structures and 3×3 shifted for energies, which are extrapolated from a Gaussian smearing of 0.2 eV. Each energy had a search for lower electronic states. rev-vdW-DF2's also tested for a magnet, and the other methods have spin only where it found one. Wavenumbers are with the slab held still, so by the reduced mass the stretch of a bond to one of its atoms is too low, by up to about half where that atom is much the lighter. Reactants and products are each at their lowest found, and apart, from runs that aren't among those timed here. Atoms count as bonded within 1.22 times the sum of their covalent radii plus 0.1 Å, and hollows of different stacking aren't told apart.", "search": "The learned potential PET-MAD began 18 scans and 40 guesses with the bonds half made, and refined the lowest, which it also tried at 24 other places. Another learned potential climbed from 32 copies of the lowest tops. DFT tried 2 of the lowest paths, and a lower one may exist. Moves between sites and conformers are taken to be faster than the step. One calculator jumped between all these structures, which is the likely cause of any warning on its trajectory's energy.", "known_errors": ["Against 15 barriers of small molecules on Ru, Rh, Ir and NiAl, derived from measurements (three are those of functionals that match molecular beams, one of them RPBE), the mean absolute error was 0.41 eV (46% of the mean size) in rev-vdW-DF2, 0.50 (55%) in r²SCAN+rVV10, 0.35 (39%) in optB88-vdW and 0.16 (18%) in RPBE. On average rev-vdW-DF2 put the 7 from the gas 0.56 eV (77%) too low, the 5 splittings on the surface 0.29 eV (31%) too low and the 3 recombinations 0.28 eV (22%) too high. In rev-vdW-DF2, 29 differences between them of over 0.2 eV (0.87 on average) were 58% off, and 86% had the right sign. So rev-vdW-DF2 missed our pass mark (0.2 eV and 25%, with differences under 50% off and 85% right in sign). RPBE met it. Trends between faces are barely tested. No measured case had a halogen, a precursor or a large ligand, or was on Mo or a silicide.", "In all 26 whole reactions that were checked against tabulated enthalpies (of metal halides, carbonyls and RuO₄), all four methods put the way from the gaseous precursor to the film too far uphill, by a mean 1.6 to 1.9 eV a molecule (47% to 57% of the mean size). Their spread doesn't show this error, and how it's shared among the steps is unknown.", "A random 162 steps were searched again on PET-MAD alone, about three times as hard and from another seed. In rev-vdW-DF2 its top was over 0.1 eV lower (about 14% of a typical barrier) in 24, and that much higher in 11. Only 10 of the lower ones were converged saddles that lead to the products, and those were at most 0.5 eV lower.", "As a test of the program alone, VASP made r²SCAN+rVV10 single points on the same structures for 1099 steps of smaller fragments without spin. Its barriers differed from our DFT code's by a mean 0.004 eV (0.6% of their mean size), and by at most 0.03."], "outcome": "The top is a saddle that was converged on DFT's forces, with a negative curvature along its mode. DFT relaxations from its two sides gave the structures before and after it. Those could stop at 0.05 eV/Å, so either may be a shelf and no true minimum.", "top_above_the_reactants_eV": {"rev-vdW-DF2": 0.63, "r²SCAN+rVV10": 0.84, "optB88-vdW": 0.64, "RPBE": 0.58, "range": "0.26 eV, 39% of their mean size (0.21 eV without RPBE)"}, "reaction_energy_eV": {"rev-vdW-DF2": -0.35, "r²SCAN+rVV10": -0.32, "optB88-vdW": -0.31, "RPBE": -0.42, "range": "0.11 eV, 31% of their mean size (0.04 eV without RPBE)", "signs": "agree"}, "rates": {"about": "By transition-state theory, at kT/h over the highest in free energy of the top and the two sides, with no tunnelling, diffusion or count of equivalent paths. Where two fragments meet, a constant is per site, and is to be multiplied by both coverages. The adsorbate's atoms vibrate harmonically on a rigid slab, with imaginary modes and those under 50 cm⁻¹ raised to that, which understates the entropy of what is loosely bound.", "°C": [200, 300, 400], "forward": {"rev-vdW-DF2_zero_point_change_to_the_top_eV": -0.03, "rev-vdW-DF2_prefactor_over_the_top_at_300_°C_per_s": "1.3e+13", "log10_rate_constant_per_s": {"rev-vdW-DF2": [6.6, 7.8, 8.6], "r²SCAN+rVV10": [4.4, 6.0, 7.1], "optB88-vdW": [6.6, 7.8, 8.6], "RPBE": [7.1, 8.2, 9.0], "range": [2.7, 2.2, 1.9], "range_without_RPBE": [2.2, 1.8, 1.5]}}, "backward": {"rev-vdW-DF2_zero_point_change_to_the_top_eV": -0.03, "rev-vdW-DF2_prefactor_over_the_top_at_300_°C_per_s": "6.1e+12", "log10_rate_constant_per_s": {"rev-vdW-DF2": [2.6, 4.4, 5.7], "r²SCAN+rVV10": [0.7, 2.9, 4.4], "optB88-vdW": [3.0, 4.7, 5.9], "RPBE": [2.3, 4.2, 5.5], "range": [2.3, 1.8, 1.5], "range_without_RPBE": [2.3, 1.8, 1.5]}}}, "in_rev-vdW-DF2": {"apart": {"Ta(CH3)Cl2*": "Ta to 4 Si and 2 Ta; C to 1 Ta; H to 1 Ta; Cl to 1 Ta", "TaCl2*": "Ta to 5 Si and 2 Ta; Cl to 1 Ta", "CH3*": "C to 1 Si and 1 Ta; H to 1 Ta"}, "along_the_path": {"before": {"eV_against_the_top_on_the_structures_mesh": -0.3, "parting_Ta1–C2_Å": 2.25, "bonded": "Ta to 4 Si and 2 Ta; C to 1 Ta; H to 1 Ta; Cl to 1 Ta"}, "top": {"eV_against_the_top_on_the_structures_mesh": 0.0, "parting_Ta1–C2_Å": 3.38, "bonded": "Ta to 5 Si and 2 Ta; C to 1 Ta; Cl to 1 Ta"}, "after": {"eV_against_the_top_on_the_structures_mesh": -0.95, "parting_Ta1–C2_Å": 4.44, "bonded": "Ta to 5 Si and 2 Ta; C to 1 Si and 1 Ta; H to 1 Ta; Cl to 1 Ta"}}, "at_the_top": {"bonds_to_the_slab_Å": {"Ta1–Si(s)": [2.58, 2.59, 2.64, 2.78, 3.21], "Ta1–Ta(s)": [3.01, 3.33], "C2–Ta(s)": [2.34], "Cl6–Ta(s)": [2.66]}, "own_bonds_Å": {"C2–H3": 1.1, "C2–H4": 1.1, "C2–H5": 1.11, "Ta1–Cl6": 2.51, "Ta1–Cl7": 2.33}, "bader_charge_e": -0.29, "bader_charges_e": {"Ta1": 1.32, "C2": -0.4, "H3": -0.0, "H4": -0.01, "H5": -0.04, "Cl6": -0.6, "Cl7": -0.57}, "work_function_eV": {"clean": 4.94, "with_it": 5.08}, "d_band_centre_of_the_bonded_atoms_when_clean_eV": 0.62, "largest_move_of_a_slab_atom_Å": 0.22, "wavenumbers_cm-1": "54i 58 68 83 102 128 134 142 153 247 259 347 367 600 639 1171 1374 1382 2835 2938 2988", "structure_Å": "Ta1 0.00 0.00 0.98; C2 -3.14 -1.03 1.68; H3 -4.04 -0.43 1.91; H4 -3.27 -2.03 2.13; H5 -2.32 -0.56 2.26; Cl6 0.47 2.26 1.96; Cl7 0.50 -1.14 2.95; Si(s) -0.31 -0.12 -1.60; Ta(s) 0.49 2.45 -0.69; Ta(s) -2.71 -1.10 -0.61; Si(s) 1.53 -1.66 -0.64; Si(s) 2.33 0.66 -0.07; Si(s) -0.95 -2.89 -0.05; Si(s) -1.97 1.35 0.01"}}, "doubts": ["Some of these results are doubtful; see the notes after them."], "notes_on_the_results": {"doubts": ["Ta(CH3)Cl2* moves distant atoms of the slab by up to 0.91 Å, so its energy may include a change of the face itself."]}, "run_times": ["a search for a fragment's poses with the learned potential PET-MAD (94 atoms): 650 s on 16 vCPUs (Intel Xeon).", "a search for a step's saddles with the learned potential PET-MAD (94 atoms): 1,001 s on 16 vCPUs (AMD EPYC).", "rev-vdW-DF2 search for a saddle and its ends in our DFT code, with the learned potential PET-MAD choosing the steps, 2 runs (94 atoms): 988 to 1,643 s each on 16 vCPUs (AMD EPYC, Intel Xeon).", "rev-vdW-DF2 relaxation of a slab in our DFT code (87 atoms): 36 s on 16 vCPUs (AMD EPYC).", "rev-vdW-DF2 single point on a slab in our DFT code, with a search for lower electronic states, 3 runs (87 to 94 atoms): 24 to 389 s each on 16 vCPUs (AMD EPYC).", "r²SCAN+rVV10 single point on a slab in our DFT code, with a search for lower electronic states, 2 runs (87 to 94 atoms): 135 to 204 s each on 16 vCPUs (AMD EPYC).", "optB88-vdW single point on a slab in our DFT code, with a search for lower electronic states, 2 runs (87 to 94 atoms): 43 to 95 s each on 16 vCPUs (AMD EPYC).", "RPBE single point on a slab in our DFT code, with a search for lower electronic states, 2 runs (87 to 94 atoms): 48 to 56 s each on 16 vCPUs (AMD EPYC).", "searches for saddles and their ends with a learned potential, and not DFT (94 atoms): 34 s on one shared H100.", "rev-vdW-DF2 force constants of an adsorbate by finite differences in our DFT code, 2 runs (94 atoms): 339 to 1,254 s each on 16 vCPUs (AMD EPYC, Intel Xeon)."]}